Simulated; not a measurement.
{"formula": "BiTaO4", "space_group": "P-1", "property": "refractive index and optical absorption", "method": {"name": "r²SCAN with spin–orbit coupling, by independent particles, with the shift that would give HSE06's gap without the coupling, and without excitons, local fields or phonons", "program": "dft", "known_error": "In our tests it missed 15 measured gaps of compounds of Tl, Pb or Bi by 0.4 eV on average, mostly too low, and eight refractive indices were 4% too high."}, "notes": ["Each transition is smeared by 0.1 eV, which limits how well an onset is placed.", "The onsets share the error of HSE06's gap. In our tests on 35 oxides of early transition metals to which it gave over 4 eV, HSE06's gap was always wider than the measured one, mostly an edge of absorption, by 1.0 eV on average.", "The remaining notes are on the crystal's structure and ground state.", "A real form can lie above another if it is made at high pressure or temperature. DFT can also misrank two forms, as r²SCAN puts rutile above anatase, and hcp Co above bcc.", "With spin–orbit coupling a gap in r²SCAN is usually too narrow, so it needn't be nearer the real one than the gap without."], "caution": "The crystal's structure or ground state is in some doubt; see the notes after the results.", "values": {"refractive_index_at_long_wavelengths": 2.32, "electronic_permittivity": 5.39, "refractive_index_at_589_nm": 2.41, "refractive_index_at_589_nm_by_polarisation": {"at 25° from b": 2.36, "at 11° from c": 2.42, "at 14° from a": 2.46}, "birefringence_at_long_wavelengths": 0.089, "birefringence_at_589_nm": 0.101, "abbe_number": 20, "onset_of_direct_absorption_at_1_per_μm_eV": 4.05, "onset_above_band_gap_eV": 0.19, "onset_of_direct_absorption_at_10_per_μm_eV": 4.33, "direct_absorption_at_589_nm_per_μm": 0, "efficiency_of_an_ideal_solar_cell_0.5_μm_thick_by_direct_absorption_percent": 0.0}, "structure": {"cell": {"a": 5.59, "b": 7.693, "c": 7.806, "alpha": 102.67, "beta": 90.16, "gamma": 93.49}, "sites": [["Bi", "2i", 0.2138, 0.1666, 0.384], ["Bi", "2i", 0.2675, 0.1188, 0.8786], ["Ta", "2i", 0.2584, 0.6749, 0.3097], ["Ta", "2i", 0.2753, 0.6569, 0.8084], ["O", "2i", 0.0448, 0.8478, 0.8551], ["O", "2i", 0.063, 0.8929, 0.327], ["O", "2i", 0.0576, 0.4556, 0.781], ["O", "2i", 0.2073, 0.6704, 0.5493], ["O", "2i", 0.3408, 0.6837, 0.0531], ["O", "2i", 0.4253, 0.4521, 0.2705], ["O", "2i", 0.4559, 0.1663, 0.6359], ["O", "2i", 0.4896, 0.1059, 0.1785]], "relaxed_in": "r²SCAN", "starting_structure": "a calculated one from the Materials Project"}, "ground_state": {"method": "r²SCAN", "program": "dft", "energy_above_hull_meV_per_atom": 9, "magnetic_order": "none"}, "notes_on_the_results": {"notes": ["Every transition is moved up by 0.81 eV, which without the coupling would make the least direct gap 4.21 eV, as in HSE06. The coupling narrows r²SCAN's least direct gap by 0.34 eV, to 3.05 eV, which the shift makes 3.86 eV. It narrows r²SCAN's band gap by 0.35 eV, and the same change turns the 4.21 eV in HSE06 into 3.86 eV.", "Some polarisation reaches 1 per μm at 4.00 eV, and at 4.13 eV all of them do, a spread of 0.13 eV.", "Up to 11 eV, the mean ε₂, smoothed, has a peak of 8.3 at 6.2 eV.", "Without the coupling, by the same functional and shift, absorption would reach 1 per μm at 4.42 eV, which is 0.21 eV above its band gap of 4.21 eV; the spread between polarisations would be 0.19 eV; the index at 589 nm would be 2.36; the Abbe number would be 23.6; a film's efficiency would be 0.0%.", "The remaining notes are on the crystal's structure and ground state.", "The crystal lies 9 meV per atom above another structure of this formula, a measured one (COD 1532721) in space group Pnna.", "Without spin–orbit coupling, a wide gap in r²SCAN of an oxide of Bi is typically within about 10% of the measured edge of absorption."]}, "run_times": {"this_property": ["r²SCAN single point (24 atoms, 36 k-points): 20 s on 4 vCPUs (AMD EPYC).", "HSE06 single point with band energies (24 atoms, 18 k-points, bands at 4 k-points): 1.7 min on 16 vCPUs (AMD EPYC).", "r²SCAN+SOC single point with band energies (24 atoms, 36 k-points, with a search for the band edges): 19 min on 16 vCPUs (Intel Xeon).", "r²SCAN+SOC single point with independent-particle optics (24 atoms, 18 k-points, 144-point k-mesh for the optics, 182 empty bands): 13 min on 16 vCPUs (AMD EPYC).", "r²SCAN single point with independent-particle optics, 2 runs (24 atoms, 91 empty bands): 48 s (18 k-points, 144-point k-mesh for the optics) and 3.0 min (54 k-points) on 16 vCPUs (AMD EPYC).", "Together these used 10 vCPU-hours."]}}